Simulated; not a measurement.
{"step": "Co(CH2CHCH2)(CO)3* → Co(CO)3* + CH2CHCH2*", "covered_by": "I*, 9 in the cell, or 6.1 a nm²", "face": "CoSi₂(111)", "about": "Part of a network of reactions for the thermal atomic layer deposition of CoSi2 on itself. The slab was cut from the crystal at rev-vdW-DF2's lattice (a = 5.349 Å), and is 10.7 Å thick, with its lowest 50% of atoms held and Si outermost. In rev-vdW-DF2 it had the lowest surface energy of 18 endings of 9 low-index faces that aren't polar, each in its smallest cell, at chemical potentials midway between those of the film's equilibria with its two neighbouring solids. In rev-vdW-DF2's tests of this slab with Cl, CO and an adatom, a finer k-mesh than the energies' moved an energy of adsorption by up to 0.02 eV (1.6%), a wider cell (where the site was the same) by 0.01 eV (1.2%), and more held layers by 0.09 eV (7.5%), where the percentages are of those energies' mean size.", "method": "Plane-wave PAW DFT in our DFT code. rev-vdW-DF2 made the structures and vibrations, from starts that learned potentials proposed, and r²SCAN+rVV10, optB88-vdW and RPBE are single points on those structures. optB88-vdW is close kin to rev-vdW-DF2, so their agreement shows little. RPBE has no dispersion, so it binds large fragments too weakly, to the slab and to each other. A star marks what is adsorbed. Energies are electronic, with no zero-point energy unless they say so. PET-MAD ran with D3 dispersion. The slab is Co48Si96, with its lowest 72 atoms held, in a cell of 1.49 nm² by 32.5 Å, with a dipole correction. Its k-mesh is 2×2 shifted for structures and 3×3 shifted for energies, which are extrapolated from a Gaussian smearing of 0.2 eV. Each energy had a search for lower electronic states. rev-vdW-DF2's also tested for a magnet, and the other methods have spin only where it found one. In a bond or a structure the slab's atoms are marked (s) and the layer's (l), and z is from the slab's highest atom under the layer alone. Atoms count as bonded within 1.22 times the sum of their covalent radii plus 0.1 Å, and hollows of different stacking aren't told apart. Wavenumbers are with the slab held still, so by the reduced mass the stretch of a bond to one of its atoms is too low, by up to about half where that atom is much the lighter. The layer is held still too, so the stretch of a heavy atom's bond to one of its light atoms can be several times too low. The layer's copies are spectators, and whatever the equation names is added to them. Every structure has that same count, which stay whole on the slab but are arranged anew, and its energy is taken against the layer alone, as its own search arranged it, which needn't be the lowest way. What is added can squeeze the spectators into the rest of a small cell, which can cost more than on a wide face at this coverage. Only a metal atom that is added, bare or in a complex, may bond to spectators, and not if one of its ligands is their like. Any other bond to one counts as another species, and so as another step. Whether such a layer would form, or last at a process's temperature, isn't tested here. Each reactant and product is at its lowest found, in a cell of its own with the whole layer. But Co(CH2CHCH2)(CO)3* was sought by landing the free molecule, so a lower form may lie behind a barrier. A path may pass through such a form, and the values still count from the given one.", "the_layer_alone_in_rev-vdW-DF2": {"copies_by_their_bonds": {"I to 1 Co and 1 Si": 3, "I to 1 Si": 3, "I to 1 Co and 2 Si": 3}}, "search": "The learned potential PET-MAD began 32 scans, tried tops in 80 further arrangements of the spectators, and refined the lowest. Another search began from a low pose of Co(CH2CHCH2)(CO)3* that DFT had relaxed. DFT tried only the lowest few paths, and a lower one may exist. Moves between sites, of the spectators too, are taken to be faster than the step.", "known_errors": ["Against 15 barriers of small molecules on Ru, Rh, Ir and NiAl, derived from measurements (three are those of functionals that match molecular beams, one of them RPBE), the mean absolute error was 0.41 eV (46% of the mean size) in rev-vdW-DF2, 0.50 (55%) in r²SCAN+rVV10, 0.35 (39%) in optB88-vdW and 0.16 (18%) in RPBE. On average rev-vdW-DF2 put the 7 from the gas 0.56 eV (77%) too low, the 5 splittings on the surface 0.29 eV (31%) too low and the 3 recombinations 0.28 eV (22%) too high. In rev-vdW-DF2, 29 differences between them of over 0.2 eV (0.87 on average) were 58% off, and 86% had the right sign. So rev-vdW-DF2 missed our pass mark (0.2 eV and 25%, with differences under 50% off and 85% right in sign). RPBE met it. Trends between faces are barely tested. No measured case had a halogen, a precursor or a large ligand, or was on Mo or a silicide.", "In all 26 whole reactions that were checked against tabulated enthalpies (of metal halides, carbonyls and RuO₄), all four methods put the way from the gaseous precursor to the film too far uphill, by a mean 1.6 to 1.9 eV a molecule (47% to 57% of the mean size). Their spread doesn't show this error, and how it's shared among the steps is unknown.", "That check is of clean faces. Among spectators only two values were checked, water's binding among O on Ru and CO's barrier to burning among O on Rh (with 0.44 of a layer, against the measured 0.5), and the mean absolute error was 0.18 eV (20% of the mean size) in rev-vdW-DF2, 0.33 (37%) in r²SCAN+rVV10, 0.18 (21%) in optB88-vdW and 0.27 (30%) in RPBE. These are too few for a pass.", "A lower arrangement may exist. A fragment that is no step's reactant has seldom had such a start.", "Of 161 random states and tops on covered faces, a search twice as long from another seed found one lower by over 0.1 eV for 29 (18%), by 1.12 eV at most, and only a higher one for 25. It found one for 1 of the 2 that had none.", "In 14 random cases with no spin in the narrower cells, VASP's r²SCAN+rVV10 gave the saddles' heights over their two ends within 0.008 eV of this program's on average (1.0% of their mean size), and 0.04 eV at worst."], "outcome": "The top is a saddle that was converged on DFT's forces, with a negative curvature along its mode. DFT relaxations from its two sides gave the structures before and after it. Those could stop at 0.05 eV/Å, so either may be a shelf and no true minimum.", "top_above_the_reactants_eV": {"covered": {"rev-vdW-DF2": 1.76, "r²SCAN+rVV10": 1.38, "optB88-vdW": 2.14, "RPBE": 3.42, "range": "2.04 eV, 94% of their mean size (0.76 eV without RPBE)"}, "clean": {"rev-vdW-DF2": 0.87, "r²SCAN+rVV10": 0.89, "optB88-vdW": 0.86, "RPBE": 1.08}}, "top_above_the_free_molecule_eV": {"covered": {"rev-vdW-DF2": 1.32, "r²SCAN+rVV10": 0.87, "optB88-vdW": 1.54, "RPBE": 3.6, "range": "2.73 eV, 149% of their mean size (0.67 eV without RPBE)", "signs": "agree"}, "clean": {"rev-vdW-DF2": 0.31, "r²SCAN+rVV10": 0.27, "optB88-vdW": 0.17, "RPBE": 1.37}}, "rates": {"about": "By transition-state theory, at kT/h over the highest in free energy of the top and the two sides, with no tunnelling, diffusion or count of equivalent paths. Where two fragments meet, a constant is per site, and is to be multiplied by both coverages. The adsorbate's atoms vibrate harmonically on a rigid slab, with imaginary modes and those under 50 cm⁻¹ raised to that, which understates the entropy of what is loosely bound. They leave out the layer's own vibrations and the entropy of its arrangements. The products apart have no energy here, so no rise to them is counted.", "°C": [200, 300, 400], "forward": {"rev-vdW-DF2_zero_point_change_to_the_top_eV": -0.1, "rev-vdW-DF2_prefactor_over_the_top_at_300_°C_per_s": "2.9e+11", "log10_rate_constant_per_s": {"rev-vdW-DF2": [-6.2, -3.1, -0.9], "r²SCAN+rVV10": [-2.2, 0.2, 1.9], "optB88-vdW": [-10.2, -6.4, -3.8], "RPBE": [-23.9, -17.7, -13.4], "range": [21.7, 17.9, 15.3], "range_without_RPBE": [8.0, 6.6, 5.7]}}, "from_the_gas": {"about": "Of an ideal gas that is trapped at every collision, and then either leaves or takes this step, on 15 sites a nm². It assumes a free way to where the path begins, which may be a ready hole in the layer, so the real chance may be orders of magnitude lower.", "collisions_per_site_and_s_at_10_Pa": [6000.0, 5400.0, 5000.0], "log10_chance_per_collision_if_the_way_in_is_free": {"rev-vdW-DF2": [-19.3, -16.8, -15.1], "r²SCAN+rVV10": [-14.6, -12.9, -11.7], "optB88-vdW": [-21.7, -18.8, -16.8], "RPBE": [-43.7, -36.9, -32.2], "range": [29.1, 24.0, 20.5], "range_without_RPBE": [7.1, 5.9, 5.1]}}}, "in_rev-vdW-DF2": {"apart": {"Co(CH2CHCH2)(CO)3*": "it lies clear of the slab"}, "along_the_path": {"before": {"eV_against_the_top_on_the_structures_mesh": -0.61, "parting_Co1–C7_Å": 2.21, "bonded": "C to 1 Si (×2)"}, "top": {"eV_against_the_top_on_the_structures_mesh": 0.0, "parting_Co1–C7_Å": 2.58, "bonded": "C to 1 Si; C to 1 Co; C to 1 Co and 1 Si"}, "after": {"eV_against_the_top_on_the_structures_mesh": -0.52, "parting_Co1–C7_Å": 4.16, "bonded": "C to 1 Si; C to 1 Co; C to 1 Co and 1 Si; Co to a spectator's I (×2)"}}, "at_the_top": {"bonds_to_the_slab_Å": {"C2–Si(s)": [1.92], "C5–Co(s)": [2.13], "C7–Si(s)": [2.1], "C7–Co(s)": [2.22]}, "own_bonds_Å": {"C2–C5": 1.5, "C5–C7": 1.47, "Co1–C10": 1.77, "C10–O11": 1.16, "Co1–C12": 1.77, "C12–O13": 1.16, "Co1–C14": 1.76, "C14–O15": 1.16}, "bader_charge_e": -1.3, "bader_charges_e": {"Co1": 0.58, "C2": -0.59, "C5": -0.17, "C7": -0.51, "C10": 0.86, "O11": -1.13, "C12": 0.85, "O13": -1.13, "C14": 0.84, "O15": -1.13}, "work_function_eV": {"the_layer_alone": 4.74, "with_it": 5.09}, "wavenumbers_cm-1": "48i 24 32 57 59 68 72 78 91 193 220 252 264 318 338 352 408 420 440 467 478 511 517 528 559 675 713 832 917 974 1017 1054 1098 1177 1276 1327 1378 1930 1937 1972 2698 2930 2969 2990 3019", "to_the_nearest_spectators_Å": ["H9–I(l) 2.75", "H8–I(l) 2.85", "H9–I(l) 2.92"], "structure_Å": "Co1 0.00 0.00 3.93; C2 -2.73 0.60 1.85; H3 -3.02 1.65 2.02; H4 -3.12 0.00 2.69; C5 -1.25 0.47 1.65; H6 -0.64 1.30 2.02; C7 -0.65 -0.87 1.60; H8 0.33 -0.97 2.13; H9 -1.37 -1.65 1.91; C10 -1.40 -0.84 4.62; O11 -2.24 -1.34 5.24; C12 -0.11 1.67 4.51; O13 -0.18 2.71 5.01; C14 1.38 -0.80 4.68; O15 2.19 -1.29 5.35; Si(s) -3.27 0.10 0.08; Co(s) -0.96 0.01 -0.41; Si(s) 0.10 -1.89 -0.08; I(l) -3.93 -2.65 2.04; I(l) 2.66 -2.61 2.03; I(l) -0.63 -4.47 2.06"}}, "notes": ["On the clean face, the reactants are still whole on both sides of the saddle, so it only changes how they're bound.", "In RPBE the reactant lies above the free molecule at this structure, so barriers and rates from that state mean little there."], "run_times": ["a search for a fragment's layers with the learned potential PET-MAD (158 atoms): 3,680 s on 16 vCPUs (AMD EPYC).", "anneals by molecular dynamics, and relaxations with a learned potential, and not DFT (153 atoms): 101 s on one shared H100.", "relaxations with a learned potential, and not DFT (153 atoms): 2 s on one shared H100.", "rev-vdW-DF2 relaxation of a slab in our DFT code, 5 runs (153 atoms): 112 to 397 s each on 16 vCPUs (AMD EPYC, Intel Xeon).", "rev-vdW-DF2 single point on a slab in our DFT code, with a search for lower electronic states, 3 runs (153 atoms): 51 to 1,622 s each on 16 vCPUs (AMD EPYC, Intel Xeon).", "a search for a fragment's poses with the learned potential PET-MAD (159 atoms): 2,189 s on 16 vCPUs (AMD EPYC).", "a search for a step's saddles with the learned potential PET-MAD, 3 runs (159 to 168 atoms): 5,048 to 9,414 s each on 16 vCPUs (AMD EPYC).", "a search for a fragment's poses among spectators with the learned potential PET-MAD (168 atoms): 2,351 s on 16 vCPUs (Intel Xeon).", "rev-vdW-DF2 search for a saddle and its ends in our DFT code, with the learned potential PET-MAD choosing the steps, 2 runs (168 atoms): 9,298 to 11,732 s each on 16 vCPUs (AMD EPYC, Intel Xeon).", "r²SCAN+rVV10 single point on a slab in our DFT code, with a search for lower electronic states, 2 runs (153 to 168 atoms): 607 to 855 s each on 16 vCPUs (Intel Xeon).", "optB88-vdW single point on a slab in our DFT code, with a search for lower electronic states, 2 runs (153 to 168 atoms): 143 to 158 s each on 16 vCPUs (AMD EPYC, Intel Xeon).", "RPBE single point on a slab in our DFT code, with a search for lower electronic states, 2 runs (153 to 168 atoms): 150 to 178 s each on 16 vCPUs (Intel Xeon).", "a run of our DFT code that needed more memory (168 atoms): 702 s on 16 vCPUs (Intel Xeon).", "rev-vdW-DF2 single point on a slab in our DFT code, with a search for lower electronic states (168 atoms): 1,061 s on 32 vCPUs (Intel Xeon).", "rev-vdW-DF2 force constants of an adsorbate by finite differences in our DFT code, 3 runs (168 atoms): 1,329 to 2,030 s each on 16 vCPUs (AMD EPYC, Intel Xeon)."]}